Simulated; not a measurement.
{"formula": "RuGa3", "space_group": "P4_2/mnm", "property": "point defect", "of": {"defect": "Ru vacancy"}, "method": {"name": "HSE06 supercell at one k-point, with the atoms held where r²SCAN left them after a search in PBEsol, and corrected for its size", "program": "VASP 6.6.1, with our DFT code for the band gap and the permittivities, and pydefect 0.10.1 for the correction", "known_error": "This sort of defect wasn't checked systematically, but donors' levels deeper than 0.1 eV were 0.3 eV from measured ones on average, and anion vacancies' 0.5 eV."}, "notes": ["Charges from +2 to −2 were calculated, in a supercell of 64 atoms whose images lie 11.3 Å apart. There, at one mean-value k-point, away from Γ, VASP relaxed 13 defect structures with PBEsol, and then, with r²SCAN, the best at each charge that the defect held. A relaxation stops, often at its first step in the second functional, once it is predicted to gain under 4 meV more in the first or 8 meV in the second, and that gain is counted. One that runs out of steps may have up to 50 meV left. The size correction (after Kumagai and Oba) uses a static permittivity of 31 to 40 by axis.", "The remaining notes are on the crystal's structure and ground state.", "In an intermetallic compound, boride, carbide or silicide of a transition metal, the gap in r²SCAN can be too wide as well as too narrow."], "caution": "Some of these results are doubtful; see the notes after them.", "values": {"host_band_gap_eV": 0.8}, "structure": {"cell": {"a": 6.461, "c": 6.727}, "sites": [["Ru", "4f", 0.1598, 0.1598, 0], ["Ga", "4c", 0, 0.5, 0], ["Ga", "8j", 0.3455, 0.3455, 0.2655]], "relaxed_in": "r²SCAN", "starting_structure": "a measured one from the Crystallography Open Database"}, "ground_state": {"method": "r²SCAN", "program": "our DFT code", "energy_above_hull_meV_per_atom": 0, "magnetic_order": "none"}, "notes_on_the_results": {"notes": ["VASP then ran HSE06 on four of the defect's structures and on the perfect cell, with the atoms held. Those are the states that were stable in r²SCAN or might become so, and the hybrid hasn't tested any other charge. The valence-band top is the perfect cell's highest level, moved by r²SCAN's step from its k-point to the true top, and the gap of 0.8 eV is HSE06's by our DFT code.", "A charge of +1 or +2 isn't counted, since its last carriers may belong to the host, and stay near the defect only in so small a cell. But it may be a real state of the defect.", "As the Fermi level rises through the gap, the defect's charge seems to go from +2 to +1, then 0, then −2. (+2/+1) isn't settled, and came out 0.13 eV above the valence-band top and 0.67 eV below the conduction-band bottom. (+1/0) isn't settled, and came out 0.19 eV above the valence-band top and 0.60 eV below the conduction-band bottom. (0/−2) isn't settled: at a charge of −1, its hole might trap itself in so polar a crystal, and no distortion that would trap it was calculated. Whatever that state's energy, the charges 0 and −2 cross 0.48 eV above the valence-band top and 0.32 eV below the conduction-band bottom. The charge of 0 may not be stable at all, since the state at a charge of −1 may lie lower.", "Counting from the valence-band top, the study from r²SCAN's energies, in the same gap, has (0/−2) unsettled at 0.42 eV.", "At a charge of 0, its 8 nearest Ga (at first 2.43 to 2.57 Å away) move about 0.1 Å inwards, and its nearest Ru (at first 2.92 Å away) moves about 0.05 Å inwards. At a charge of +1, with one unpaired electron, its 8 nearest Ga (at first 2.43 to 2.57 Å away) move about 0.1 Å inwards, and its nearest Ru (at first 2.92 Å away) moves about 0.05 Å inwards. At a charge of −2, its 8 nearest Ga (at first 2.43 to 2.57 Å away) move by up to 0.2 Å inwards, and its nearest Ru (at first 2.92 Å away) moves about 0.05 Å outwards. At a charge of +2, its 8 nearest Ga (at first 2.43 to 2.57 Å away) move about 0.05 Å inwards, and its nearest Ru (at first 2.92 Å away) moves about 0.05 Å inwards.", "That near the valence-band top, and at so high a charge, (+2/+1) may not lie in the gap at all, given the error of the correction for the cell's size."]}, "run_times": {"this_property": ["Our DFT code, r²SCAN single point (16 atoms, 36 k-points): 17 s on 4 vCPUs (Intel Xeon).", "Our DFT code, HSE06 single point with band energies (16 atoms, 54 k-points, bands at 5 k-points): 3.5 min on 16 vCPUs (Intel Xeon).", "Our DFT code, r²SCAN single point with band energies (16 atoms, 5×5×5 k-mesh, bands at 4 k-points): 21 s on 4 vCPUs (Intel Xeon Platinum 8259CL).", "Our DFT code, r²SCAN DFPT Γ-point phonons, permittivity and Born charges with their ground state (16 atoms, 5×5×5 k-mesh, further k-points of its own for the field's response): 2.9 min on 16 vCPUs (AMD EPYC).", "pydefect, finite-size charge corrections, 17 runs: 1 to 3 s each on 4 vCPUs (AMD EPYC), summing to 35 s.", "Its runs, timed or not, include those on the perfect crystal, and the semilocal search for the defect's structures."]}}